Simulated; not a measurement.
{"formula": "CeAsOSe2", "space_group": "P2_1/m", "property": "Bader charges", "method": {"name": "r²SCAN, with Bader's analysis of the density", "program": "our DFT code", "known_error": "In our tests on over 100 crystals, our DFT code's and VASP's mean charges of an element differed by 0.01 e in the median, and by about 0.3 e at most, in perchlorates, where our DFT code's match a calculation with all the electrons."}, "notes": ["Sites are numbered by element in the order of the structure's list, and are given only where an element's atoms differ by 0.05 e or more.", "A Bader charge is not an oxidation state: in a salt it's usually smaller, and in an alloy it also counts how the atoms share the space.", "Our own script averages the atoms' charges, and gives any maximum of the density on a bond between two like atoms of a non-metal or metalloid to those atoms.", "Electrons between the atoms, as in an electride, count as an atom's unless the density has a maximum there.", "The remaining notes are on the crystal's structure and ground state.", "r²SCAN leaves the 4f electron of trivalent Ce at the Fermi level, which can make an insulator a metal. A partly filled 4f shell has several states in r²SCAN, and a calculation can end in one that is up to 0.1 eV per atom above the lowest.", "r²SCAN can give a metal moments that are too large, or that the real one lacks, and can choose the wrong order."], "caution": "The crystal's structure or ground state is in some doubt; see the notes after the results.", "values": {"mean_charges_e": {"Ce": 2.08, "As": 0.54, "O": -1.3, "Se": -0.66}, "charges_of_unlike_sites_e": {"Se1": -0.91, "Se2": -0.42}, "mean_basin_volumes_Å3": {"Ce": 18.2, "As": 21.0, "O": 12.2, "Se": 29.9}}, "structure": {"cell": {"a": 4.047, "b": 3.959, "c": 13.899, "beta": 91.58}, "sites": [["Ce", "2e", 0.2434, 0.25, 0.4105], ["As", "2e", 0.3168, 0.25, 0.8671], ["O", "2e", 0.7505, 0.25, 0.499], ["Se", "2e", 0.2662, 0.25, 0.6937], ["Se", "2e", 0.3033, 0.25, 0.1137]], "relaxed_in": "r²SCAN", "starting_structure": "a calculated one, made by putting other elements into a structure from the Materials Project or the Crystallography Open Database and relaxing it with the learned potential PET-OMat"}, "ground_state": {"method": "r²SCAN", "program": "our DFT code", "energy_above_hull_meV_per_atom": 15, "magnetic_order": "ferromagnetic", "kind_of_order_is_decided_in_this_method": false}, "notes_on_the_results": {"notes": ["The remaining notes are on the crystal's structure and ground state.", "The crystal's relaxation began in space group P4/nmm with 10 atoms in the primitive cell, and didn't keep that symmetry.", "The magnetic order is undecided, since the lowest states are too close to rank with confidence."]}, "run_times": {"this_property": ["Our DFT code, r²SCAN single point with Bader charges (20 atoms, 200 k-points, spin-polarised): 5.3 min on 16 vCPUs (Intel Xeon)."]}}